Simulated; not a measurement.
{"formula": "Na3LiNp2S6", "space_group": "C2/m", "property": "band gap", "method": {"name": "HSE06, without phonons or spin–orbit coupling", "program": "dft", "known_error": "We have no test on such magnets, and in our tests on four magnetic dioxides of actinides HSE06 missed the measured gap by 0.3 eV on average."}, "notes": ["Whether the gap is direct is judged in the zone of the magnetic cell, which is twice as large as the crystal's primitive cell and folds its bands.", "Spin–orbit coupling, which is left out, splits a partly filled f shell, and may change this gap markedly.", "The remaining notes are on the crystal's structure and ground state.", "A partly filled 5f shell has several states in r²SCAN, and a calculation can end in one that is up to 0.1 eV per atom above the lowest, with another gap and another ranking of the magnetic orders.", "The ground state's moments on neptunium are the spins alone, without the orbital moments that spin–orbit coupling brings. The real moments on neptunium, and their order, may be quite different, or they may vanish.", "r²SCAN puts the filled 5f levels of neptunium too high and the empty ones too low, so the real gap may be much wider than r²SCAN's.", "r²SCAN can choose the wrong magnetic order, or give one to a crystal that really has none."], "structure": {"cell": {"a": 6.886, "b": 11.918, "c": 6.956, "beta": 109.24}, "sites": [["Na", "2a", 0, 0, 0], ["Na", "4g", 0, 0.3386, 0], ["Li", "2d", 0, 0.5, 0.5], ["Np", "4h", 0, 0.167, 0.5], ["S", "4i", 0.2311, 0, 0.7272], ["S", "8j", 0.2482, 0.3276, 0.7267]], "relaxed_in": "r²SCAN", "starting_structure": "a calculated one from the Alexandria database"}, "values": {"band_gap_eV": 2.54, "gap_type": "indirect, but nearly direct", "least_direct_gap_eV": 2.57, "band_gap_with_spin_orbit_eV": null}, "ground_state": {"method": "r²SCAN", "program": "dft", "energy_above_hull_meV_per_atom": 0, "band_gap_eV": 1.13, "band_gap_with_spin_orbit_eV": 0.99, "magnetic_order": "antiferromagnetic"}, "notes_on_the_results": {"notes": ["HSE06 with spin–orbit coupling isn't set up here for magnets. The change that the coupling makes in r²SCAN would leave a gap of 2.40 eV, but what it does to this partly filled shell there needn't hold in HSE06."]}, "run_times": {"this_property": ["HSE06 single point with band energies, 2 runs (24 atoms, 18 k-points, bands at 8 k-points, spin-polarised): 18 to 36 min each on 32 vCPUs (Intel Xeon).", "PBEsol+U single point, 2 runs (24 atoms, 9 k-points, spin-polarised): 23 to 62 s each on 4 vCPUs (Intel Xeon).", "PBEsol+U single point (24 atoms, 9 k-points, spin-polarised): 65 s on 16 vCPUs (Intel Xeon).", "PBEsol+U search for the lowest filling of the orbitals (24 atoms, 9 k-points, spin-polarised, light settings): 7.5 min on 4 vCPUs (Intel Xeon).", "Together these used 30 vCPU-hours."]}}